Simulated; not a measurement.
{"formula": "KZnF3", "space_group": "Pm-3m", "property": "relaxed structure and ground state", "method": {"name": "r²SCAN+D3", "program": "dft", "in_general": "The crystal is relaxed with density functional theory in a plane-wave PAW code, using r²SCAN+D3, with spin. That is r²SCAN, a meta-GGA functional, with the D3(BJ) correction for dispersion forces. DFT starts from a learned potential's guess (PET-MAD or PET-OMat) where that lies near the starting structure, and from the starting structure too where the guess goes far. A few collinear magnetic orders are tried wherever a moment survives, and the relaxation keeps the starting symmetry unless such an order lowers it. All this is at 0 K, for perfectly ordered crystals, without zero-point energy, spin–orbit coupling or a Hubbard U. D3 adds an attraction between pairs of atoms, whose strength goes by their elements and their numbers of neighbours. It is used with Becke–Johnson damping and without its three-body term. D4 has one, but its pair terms differ too, since they depend on charges and have other fitted numbers. In the binding between layers, chains or molecules, that difference outweighed the triples in about half of 38 crystals that we compared. For some elements the pairs' strength can change abruptly with the number of neighbours, which put steps of up to 75 meV per atom in the energies of their measured crystals as we scaled the cells. Such steps turned up with Cr, Mn, Fe, Co, Ni, Ge, Mo, Tc, Ru, Pd, In, Sn, W, Re, Tl and Pb, though seldom with some of them."}, "values": {"volume_Å3_per_atom": 13.1, "density_g_per_cm3": 4.09, "formation_energy_eV_per_atom": -2.859, "band_gap_eV": 4.67, "least_direct_gap_eV": 6.71, "magnetic_order": "none"}, "structure": {"cell": {"a": 4.031}, "sites": [["K", "1a", 0, 0, 0], ["Zn", "1b", 0.5, 0.5, 0.5], ["F", "3c", 0, 0.5, 0.5]], "relaxed_in": "r²SCAN+D3", "starting_structure": "a measured one from the Crystallography Open Database", "before_relaxation": {"space_group": "Pm-3m", "cell": {"a": 4.05}, "sites": [["K", "1a", 0, 0, 0], ["Zn", "1b", 0.5, 0.5, 0.5], ["F", "3c", 0, 0.5, 0.5]]}}, "measured": ["Measured at an unlisted temperature: a = 4.050 Å (Wyckoff, The Structure of Crystals, second edition, 1931; COD 5910077). Cells that old were often given in kX units, and so may be 0.2% too short. The relaxed volume is 1.4% smaller."], "notes_on_the_results": {"notes": ["Relaxed KZnF₃: space group Pm-3m, 5 atoms in the primitive cell, 13.10 Å³ per atom, 4.09 g/cm³", "Neighbours: K has 12 F at 2.85 Å [KF₁₂ cuboctahedron]. Zn has 6 F at 2.02 Å [ZnF₆ octahedron]. F has 2 Zn at 2.02 Å (180° apart) and 4 K at 2.85 Å. The shortest K–Zn distance is 3.49 Å.", "Formation energy: −2.859 eV per atom, from bcc K (space group Im-3m), hcp Zn (space group P6_3/mmc) and F₂ molecules.", "Magnetism: no moments survive from a start with parallel spins.", "Band gap (r²SCAN+D3): 4.67 eV, indirect, from R to Γ. The least direct gap is 6.71 eV, at Γ."]}, "run_times": {"this_calculation": ["r²SCAN+D3 single point, 2 runs (5 atoms): 2 s (9×9×9 k-mesh) and 3 s (128 k-points, spin-polarised) on 4 vCPUs (AMD EPYC).", "r²SCAN+D3 relaxation (5 atoms, 128 k-points, 4 steps): 3 s on 4 vCPUs (AMD EPYC).", "r²SCAN+D3 single point with band energies, 2 runs (5 atoms, 128 k-points): 2 s (bands at 4 k-points) and 3 s (bands at 45 k-points) on 4 vCPUs.", "s-dftd3, D3 dispersion energies at several volumes (5 atoms): 1 s on 4 vCPUs (Intel Xeon).", "Together these used 56 vCPU-seconds."]}}